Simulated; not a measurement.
{"formula": "BaFeSi3", "space_group": "I4mm", "property": "magnetic ground state among collinear orders", "method": {"name": "r²SCAN", "program": "dft", "known_error": "On metals of V to Ni other than oxides and halides in our tests, it told rightly whether a magnet has a net moment or is an antiferromagnet in 82 of 96, made strong magnets' net moments 14% too large on average, and gave moments to 13 of 22 that have no magnetic order. Its competing phases and elements may have used any of our builds. Put on one zero, their energies agreed within 0.13 meV per atom in nine of ten, but about one magnetic run in fifty ended in another state."}, "notes": ["The moments are spins alone, and a site's is that within a sphere whose radius is about 0.4 of its atom's shortest bond.", "A label such as Si1 counts that element's sites, in the structure's order.", "Moments that are too large can reverse the polarisation's sign, as they do in iron.", "r²SCAN puts the magnetic metals Cr, Fe and Co too low in energy beside many of their compounds, so one that has been made can seem unstable, most of all where that element is among its competing phases.", "In our tests r²SCAN made most magnetic metals' net moments too large, a few by over half. A weak moment can be several times too large, and even a large one may not be real."], "caution": "Some of these results are doubtful; see the notes after them.", "structure": {"cell": {"a": 4.335, "c": 10.21}, "sites": [["Ba", "2a", 0, 0, 0], ["Fe", "2a", 0, 0, 0.3525], ["Si", "2a", 0, 0, 0.6084], ["Si", "4b", 0, 0.5, 0.2492]], "relaxed_in": "r²SCAN", "starting_structure": "a guess, made by putting other elements into a known structure and scaling its cell"}, "values": {"magnetic_order": "ferromagnetic", "kind_of_order_is_decided_in_this_method": true, "net_moment_μB_per_formula_unit": 2.0, "magnetisation_T": 0.24, "site_moments_μB": {"Fe": 2.16, "Si1": -0.04, "Si2": -0.05}, "spin_polarisation_at_fermi_level_percent": -36, "list_of_orders": [{"order": "spins opposed in none of the Fe–Fe pairs at 4.34 Å and all at 5.95 Å", "energy_meV_per_magnetic_atom": -13.6}, {"order": "spins opposed in half of the Fe–Fe pairs at 4.34 Å and half at 5.95 Å", "energy_meV_per_magnetic_atom": -0.7}, {"order": "parallel spins", "energy_meV_per_magnetic_atom": 0}, {"order": "spins opposed in all of the Fe–Fe pairs at 4.34 Å and half at 5.95 Å", "energy_meV_per_magnetic_atom": 9.8}]}, "ground_state": {"method": "r²SCAN", "program": "dft", "energy_above_hull_meV_per_atom": 291}, "notes_on_the_results": {"notes": ["By their coarse meshes of k-points, the list's energies can be several meV off.", "The polarisation is averaged over about 0.1 eV, and is negative since it favours the minority spin.", "This is the lowest state found from nine collinear starts. The list's distances and energies, per Fe, are from rougher runs with fewer k-points, on the structure relaxed from parallel spins. With the two compared states relaxed and with the full k-points, the best other state lies 49 meV per Fe higher. The list leaves out the state without moments, which lies at +437."]}}